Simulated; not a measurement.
{"material": "amorphous Ge₇S₅₅Te₃₈", "nominal_atomic_percent": {"Ge": 7.0, "S": 55.0, "Te": 38.0}, "how_its_cells_were_made": "A learned potential (a NEP) cooled 6 melts of about 100 atoms (starting temperature 1200 K) at 0.7 K/ps, under 0.3 GPa, and another, PET-MAD, annealed them. VASP, in r²SCAN+rVV10 without spin, then relaxed each glass's atoms and volume at 0 K. The melts were cooled under a load, which was chosen to bring six trial glasses near their measured densities. So fast a quench leaves more disorder than a real glass has, and the composition may really crystallise or unmix.", "cell": "Number 3 of 6. One cell's values scatter about the glass's.", "atoms_in_the_cell": {"Ge": 7, "S": 55, "Te": 38}, "structure": {"method": "A learned potential's quench, last relaxed in r²SCAN+rVV10 by our DFT code.", "cubic_cell_side_angstrom": 14.475, "positions_angstrom": {"Ge": [[0.2, 10.46, 6.67], [5.42, 11.93, 3.75], [13.7, 12.83, 0.9], [1.14, 13.85, 6.51], [0.96, 12.7, 12.98], [2.31, 2.15, 8.33], [3.29, 11.35, 5.67]], "S": [[12.37, 3.47, 5.78], [14.0, 12.44, 5.9], [13.49, 3.01, 0.34], [13.48, 11.72, 13.4], [1.59, 0.48, 4.62], [3.72, 8.71, 10.35], [3.21, 2.37, 2.24], [0.7, 14.24, 11.31], [3.48, 1.02, 5.2], [10.28, 12.89, 5.99], [6.57, 10.04, 9.35], [6.25, 11.08, 1.9], [2.02, 9.53, 5.82], [0.46, 0.87, 8.0], [4.63, 9.78, 8.84], [10.08, 8.16, 11.4], [2.31, 11.12, 12.25], [0.01, 3.7, 5.37], [2.9, 12.78, 7.34], [3.53, 4.95, 0.22], [12.75, 2.46, 10.76], [1.16, 1.51, 12.2], [8.48, 10.61, 4.39], [2.75, 6.21, 11.85], [4.38, 14.05, 12.85], [11.89, 11.6, 8.5], [13.84, 11.2, 2.45], [1.1, 10.29, 1.83], [5.45, 10.85, 5.73], [3.21, 12.21, 3.61], [2.67, 3.1, 0.37], [0.89, 7.11, 8.72], [0.15, 4.05, 3.41], [11.14, 9.79, 8.94], [12.1, 14.18, 1.47], [10.97, 0.3, 5.97], [13.67, 12.0, 9.54], [8.42, 3.46, 12.73], [13.71, 7.34, 5.44], [8.75, 0.03, 13.26], [12.94, 9.07, 6.24], [12.49, 3.3, 7.77], [5.14, 7.57, 3.63], [6.98, 13.35, 10.39], [6.56, 13.81, 4.11], [3.29, 2.71, 6.36], [10.06, 5.91, 7.7], [6.58, 1.99, 8.38], [0.51, 10.54, 8.94], [1.26, 13.71, 0.46], [0.32, 6.72, 1.79], [9.91, 10.06, 10.66], [1.64, 3.98, 9.21], [3.66, 0.77, 9.6], [4.76, 8.54, 14.32]], "Te": [[9.19, 8.27, 4.03], [10.1, 12.2, 3.55], [7.91, 7.97, 8.76], [11.98, 8.19, 12.97], [6.48, 7.58, 6.49], [7.22, 7.45, 2.3], [6.61, 0.21, 1.85], [11.71, 4.53, 11.41], [5.52, 4.74, 10.99], [8.3, 5.02, 10.86], [10.87, 5.02, 3.31], [10.95, 13.77, 12.25], [3.58, 1.76, 11.76], [6.94, 8.49, 13.01], [7.67, 11.02, 13.05], [4.34, 10.78, 0.4], [0.41, 5.73, 12.07], [5.62, 2.7, 2.54], [12.19, 5.65, 8.62], [11.2, 2.99, 14.07], [7.57, 1.13, 11.51], [12.95, 7.56, 3.1], [9.12, 2.74, 3.16], [10.45, 8.69, 0.8], [14.35, 8.09, 10.7], [7.21, 14.17, 8.1], [13.57, 1.82, 2.45], [11.15, 0.77, 10.04], [8.58, 3.59, 8.26], [0.59, 8.57, 0.22], [3.14, 6.45, 9.4], [5.84, 4.89, 6.56], [9.85, 11.34, 0.49], [8.94, 1.73, 5.69], [9.89, 5.24, 0.77], [4.09, 5.55, 4.41], [4.34, 12.36, 11.23], [5.78, 4.34, 13.87]]}}, "density": {"method": "The volume that VASP's r²SCAN+rVV10 gave after the learned potential's quench.", "known_error": "It was about 4% under the measured density in 32 chalcogenide glasses and films.", "g_per_cm3": 3.9}, "thermal_conductivity": {"method": "Calculated by the harmonic theory of Allen and Feldman, in r²SCAN+rVV10 without spin, by our plane-wave PAW DFT code. That relaxed the cell's atoms again at its volume, to 0.003 eV/Å, and found its force constants by perturbation theory, at 300 eV and Γ. They were interpolated to 4×4×4 wavevectors, with the long-ranged forces of the Born charges. A mode's diffusivity sums its couplings to the others by the heat flux, and we gave that sum's delta function a Gaussian's standard deviation of 0.43 meV, which is four spacings of the lower half of the modes. The modes have Bose–Einstein statistics, and the structure is frozen at every temperature. Anharmonicity, the long free paths of sound waves, any electrons' heat and a film's interfaces are left out.", "known_error": "It usually reads low, and it failed its check on changes. For about 35 chalcogenide glasses and films at room temperature, it gave a median of about 0.75 of the measured value, and 0.6 to 1.15 for eight in ten. Most bulk selenides read about 0.7, as did Ge₂Sb₂Te₅, the best-measured film, while one laboratory's films and two Te-rich glasses mostly read high. It followed the changes among bulk Ge–Ga–Se glasses, but among like tellurides it did worse than assuming none. Other temperatures are unchecked, and many such glasses soften or crystallise below 600 K.", "cautions": ["Some of these results are doubtful; see the notes after them."], "at_300_k_w_per_m_k": 0.136, "along_x_y_and_z_at_300_k_w_per_m_k": [0.137, 0.131, 0.141], "by_temperature_w_per_m_k": {"100 K": 0.125, "150 K": 0.132, "200 K": 0.134, "250 K": 0.136, "300 K": 0.136, "400 K": 0.137, "500 K": 0.138, "600 K": 0.138}, "notes_on_the_results": {"cautions": ["In this cell, some interpolated modes away from Γ are imaginary, and are left out."]}}, "dielectric_response": {"method": "Perturbation theory in r²SCAN+rVV10 by our DFT code, on one shifted k-point, with the ions' part from the harmonic modes at Γ. One soft mode can dominate that part in a cell.", "known_error": "These weren't checked against measurements, and defect levels in a quenched cell's gap can inflate them. In 99 chalcogenide cells the electronic constant was a median 6% above that of a method in VASP, and the static one 9%. In this cell, the program warned that the k-points may be too few for this response.", "electronic_dielectric_constant": 9.24, "static_dielectric_constant": 17.2, "mean_born_charges_e": {"Ge": 2.98, "S": -0.94, "Te": 0.81}}, "run_times": ["r²SCAN+rVV10 relaxation, perturbation theory with a field and Allen–Feldman sums in our DFT code (100 atoms): 750 s on 16 vCPUs (AMD EPYC)."]}